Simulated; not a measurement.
{"formula": "V2RhC", "space_group": "R3m", "property": "orbital make-up of the electronic states", "method": {"name": "r²SCAN, with Löwdin's projections of the states", "program": "our DFT code", "known_error": "In our tests on 61 crystals, our DFT code and VASP agreed within 0.05 eV on a centre and 1 point on a share nine times in ten, but another choice of orbitals often changes a share by 10 to 60% of itself, and typically moves a centre by 0.1 eV, or by 0.3 for an early metal's d and 0.7 for a metal's p."}, "notes": ["Our DFT code projects the states on free atoms' orbitals, made orthogonal by Löwdin's method, and our own script averages over energy, so counts and shares are approximate.", "A shell's centre is the mean energy of the middle 80% of its filled states, over all its element's atoms, and its marks are the means around their 10% and 90% points. Its count includes its share of the bonds, so a formally empty shell has one too.", "Energies are from the Fermi level, and states are counted down to −12 eV, or −17 for V 3d and C 2p. A shell may have gaps between its marks, so its centre is a mean and needn't be a level. Weight in a distant band can pull a mark far out, and the centre too.", "Densities of states are of both spins, and are converged to about 5%, except beside narrow peaks and in dips. Those at the Fermi level are averaged over about 0.1 eV, so beside a steep edge they take in its tail.", "The rest of the states lies in shells that aren't named, such as most elements' outer s, or in no orbital, as between the atoms. Most metals' empty p shells aren't projected on, so their neighbours' counts and shares take in part of that weight."], "structure": {"cell": {"a": 2.853, "c": 19.343}, "sites": [["V", "3a", 0, 0, 0], ["V", "3a", 0, 0, 0.2164], ["Rh", "3a", 0, 0, 0.44], ["C", "3a", 0, 0, 0.6081]], "relaxed_in": "r²SCAN", "starting_structure": "a calculated one from the Alexandria database"}, "values": {"filled_shells": {"V 3d": {"electrons_per_atom": 3.8, "centre_eV": -2.73, "lower_mark_eV": -6.5, "upper_mark_eV": -0.4}, "Rh 4d": {"electrons_per_atom": 8.2, "centre_eV": -2.94, "lower_mark_eV": -4.6, "upper_mark_eV": -1.1}, "C 2p": {"electrons_per_atom": 3.3, "centre_eV": -4.75, "lower_mark_eV": -6.4, "upper_mark_eV": -3.0}}, "states_at_the_fermi_level_per_eV_per_atom": 0.66, "mean_states_per_eV_per_atom_in_ranges_from_the_fermi_level": {"−1.5 to 0 eV": 0.74, "−0.3 to 0 eV": 0.74, "0 to 0.3 eV": 0.62, "0 to 1.5 eV": 0.88}, "shares_at_the_fermi_level_percent": {"V 3d": 62, "Rh 4d": 23, "C 2p": 3, "the rest": 12}, "states_at_the_fermi_level_per_eV_per_atom_of_its_element": {"V 3d": 0.82, "Rh 4d": 0.6, "C 2p": 0.082}}, "ground_state": {"method": "r²SCAN", "program": "our DFT code", "energy_above_hull_meV_per_atom": 28, "magnetic_order": "none"}, "notes_on_the_results": {"notes": ["Within 1.5 eV of the Fermi level the density of states, per eV and atom and averaged over about 0.1 eV, is highest (1.37) at +1.20 eV. Within 1.5 eV of the Fermi level it is lowest (0.48) at −0.85 eV."]}, "run_times": {"this_property": ["Our DFT code, r²SCAN single point with density of states (4 atoms, 14×14×14 k-mesh, 27×27×27 k-mesh for the density of states): 43 s on 16 vCPUs (Intel Xeon)."]}}